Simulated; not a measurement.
{"formula": "TlFeCl5", "space_group": "P-1", "property": "band gap", "method": {"name": "HSE06, without phonons or spin–orbit coupling, but for the values that name the coupling", "program": "dft", "known_error": "In our tests on 44 magnetic insulators of 3d metals, HSE06 missed the measured gap, mostly an edge of absorption, by 0.7 eV on average, and was usually too wide."}, "notes": ["Whether the gap is direct is judged in the zone of the magnetic cell, which is twice as large as the crystal's primitive cell and folds its bands.", "Excitations within a partly filled d shell can absorb light far below this gap.", "That is with the moments along c, and is only an estimate, since a magnet's band edges may be other states in the two methods.", "The remaining notes are on the crystal's structure and ground state.", "r²SCAN+U+rVV10 can choose the wrong magnetic order, or give one to a crystal that really has none."], "caution": "The crystal's structure or ground state is in some doubt; see the notes after the results.", "values": {"band_gap_eV": 2.77, "gap_type": "indirect", "least_direct_gap_eV": 2.94, "band_gap_with_spin_orbit_eV": 2.76, "sizes_of_the_largest_moments_within_atomic_spheres_μB": {"Fe": 3.92, "Cl": 0.16}}, "structure": {"cell": {"a": 6.854, "b": 7.319, "c": 9.01, "alpha": 97.57, "beta": 104.03, "gamma": 106.06}, "sites": [["Tl", "1a", 0, 0, 0], ["Tl", "1g", 0, 0.5, 0.5], ["Fe", "2i", 0.5026, 0.1812, 0.7704], ["Cl", "2i", 0.0925, 0.2049, 0.2492], ["Cl", "2i", 0.1397, 0.7233, 0.1546], ["Cl", "2i", 0.382, 0.8856, 0.6303], ["Cl", "2i", 0.4063, 0.2111, 0.9908], ["Cl", "2i", 0.4074, 0.3898, 0.6419]], "relaxed_in": "r²SCAN+U+rVV10 (U = 2.5 eV on Fe)", "starting_structure": "a calculated one from the Alexandria database"}, "ground_state": {"method": "r²SCAN+U+rVV10", "program": "dft", "energy_above_hull_meV_per_atom": 59, "band_gap_eV": 2.09, "band_gap_with_spin_orbit_eV": 2.08, "magnetic_order": "antiferromagnetic"}, "notes_on_the_results": {"notes": ["The gap with spin–orbit coupling is HSE06's, less the 0.01 eV that the coupling takes from the gap in r²SCAN+U+rVV10 on this structure.", "The remaining notes are on the crystal's structure and ground state.", "The crystal's relaxation moved far from the starting structure."]}, "run_times": {"this_property": ["HSE06 single point with band energies (28 atoms, 12 k-points, bands at 7 k-points, spin-polarised): 80 s on 32 vCPUs (AMD EPYC)."]}}